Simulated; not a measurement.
{"material": "amorphous Al₈₂Hf₁₈ oxynitride with 36% N", "family": "amorphous high-κ oxides", "design": {"base": "Al", "second": "Hf", "second_percent": 18, "third": null, "third_percent": 0, "fourth": null, "fourth_percent": 0, "nitrogen": 36}, "nominal_atomic_percent": {"Al": 34.93, "Hf": 7.67, "N": 20.66, "O": 36.74}, "method": "One cell of this glass, which learned potentials quenched from the melt and DFT then relaxed. One cell's values scatter about the glass's. Springs kept the hot anions from pairing. So fast a quench leaves more disorder than a real glass has, and the composition may really crystallise or unmix. VASP then calculated the cells in r²SCAN+rVV10 at one k-point, without spin. A cell counts as relaxed if no force is over 0.15 eV/Å. A learned potential proposes how the ions follow a strain or a field, and directions in which it slides are pinned. That can leave one cell's modulus a fifth too high. The moduli are Voigt's averages, an upper bound. Neighbours are counted within 1.32 times the cation's usual distance to its three nearest anions, and their means are over the cations. The mean bond length averages each kind of bond's median. The formation energy is from the elements' crystals and molecules, whose runs had their own cutoff and k-meshes, with no correction. The electrons' responses are plain r²SCAN's. The spectrum is of independent electrons on a finer mesh, with the empty bands raised by HSE06's shift. Tauc's line is fitted where α is 30,000 to 200,000 per cm, and no gap is given where it ends well below the cells' lowest transitions. The index is at 633 nm, from ε∞ in a finite field, with that spectrum's dispersion.", "check_against_measurements": {"summary": "Against measurements on dense films and bulk glasses of oxides and oxynitrides, this method's mean error, and its root-mean-square error in a change, were: density 1% low and 5% (45 cases); Young's modulus 18% low and 21% (29 cases); index 1% high and 3% (34 cases); dielectric constant κ 3% low and 37% (76 cases); Tauc gap 13% low and 23% (31 cases, and 1 with no value). Over amorphous materials of all sorts, they were 1% high and 2% for 50 bond lengths, and 1% high and 13% for 53 coordination numbers. No formation energy or thermal conductivity was compared.", "properties": {"density": {"bar": "met", "least_change_taken_as_resolved": "12%"}, "Young's modulus": {"bar": "missed, with an error in a change of 21% (23% among films), against a bar of 11% and 64% for predicting no change", "least_change_taken_as_resolved": "26%"}, "refractive index": {"bar": "missed, with an error in a change of 4.1% among films, against a bar of 3.5% and 19% for predicting no change", "least_change_taken_as_resolved": "7%"}, "dielectric constant κ": {"bar": "missed, with an error in a change of 37% (45% among films), against a bar of 15% and 90% for predicting no change", "least_change_taken_as_resolved": "57%"}, "Tauc gap": {"bar": "missed, with an error in a change of 23%, against a bar of 9% and 39% for predicting no change", "least_change_taken_as_resolved": "26%"}, "mean bond length": {"bar": "missed, with an error in a change of 2.7% among films, against a bar of 2% and 22% for predicting no change", "least_change_taken_as_resolved": "4%"}, "mean coordination number": {"bar": "missed, with an error in a change of 13% (15% among films), against a bar of 10% and 69% for predicting no change", "least_change_taken_as_resolved": "17%"}}}, "atoms_in_the_cell": {"Al": 35, "Hf": 8, "N": 21, "O": 37}, "density_g_per_cm3": 4.634, "youngs_modulus_gpa": 181.762, "mean_coordination": 4.465, "mean_bond_length_angstrom": 1.896, "formation_energy_ev_per_atom": -2.577, "static_dielectric_constant": 10.347, "refractive_index": 1.935, "tauc_gap_ev": 4.703, "bulk_modulus_gpa": 141.961, "shear_modulus_gpa": 70.636, "electronic_dielectric_constant": 3.635, "hse06_gap_between_levels_at_gamma_ev": 4.31, "failures": [], "structure_from_the_learned_potential": {"cubic_cell_side_angstrom": 10.533, "positions_angstrom": {"Al": [[3.089, 2.048, 5.092], [5.532, 6.956, 7.153], [8.195, 3.052, 0.129], [6.626, 5.121, 9.354], [4.149, 1.057, 9.771], [7.681, 8.044, 4.738], [3.395, 8.777, 8.747], [3.543, 5.808, 9.771], [3.019, 8.108, 5.887], [0.518, 9.075, 7.943], [4.759, 3.349, 0.024], [4.657, 2.548, 7.122], [5.668, 3.401, 4.149], [6.198, 9.028, 1.87], [7.649, 3.097, 6.41], [4.801, 7.616, 4.067], [6.16, 9.379, 9.32], [3.988, 5.277, 2.37], [6.814, 5.98, 2.34], [7.584, 7.438, 10.275], [8.11, 8.794, 7.298], [9.968, 1.817, 8.138], [1.213, 4.004, 3.754], [6.839, 1.897, 8.865], [1.082, 7.227, 9.804], [2.16, 3.25, 8.898], [8.383, 5.796, 7.349], [0.262, 3.542, 6.225], [0.474, 8.676, 4.137], [4.266, 0.968, 2.395], [7.306, 1.272, 2.574], [8.71, 9.845, 0.494], [2.041, 6.641, 3.338], [0.942, 5.58, 7.727], [3.402, 5.022, 5.498]], "Hf": [[0.828, 0.997, 2.805], [0.785, 4.311, 0.681], [8.991, 3.576, 3.329], [1.191, 0.336, 10.277], [5.333, 10.104, 6.22], [9.916, 6.989, 2.13], [9.179, 0.374, 5.401], [2.945, 8.662, 1.36]], "N": [[7.445, 7.173, 6.485], [3.94, 2.687, 8.822], [7.368, 9.768, 5.682], [7.311, 10.401, 1.528], [6.51, 7.659, 3.265], [4.253, 9.147, 4.952], [2.81, 4.911, 3.762], [3.824, 4.713, 0.675], [7.963, 9.109, 9.153], [0.363, 10.436, 4.423], [4.393, 3.429, 5.524], [5.112, 8.732, 7.869], [3.733, 7.131, 2.605], [3.106, 10.191, 9.817], [2.926, 7.513, 10.056], [9.231, 2.15, 6.49], [1.112, 8.118, 2.433], [6.51, 3.372, 9.93], [1.856, 5.036, 9.268], [4.293, 6.631, 5.779], [0.333, 2.978, 2.449]], "O": [[9.74, 9.25, 6.758], [4.431, 1.803, 0.836], [6.388, 1.984, 7.139], [5.969, 8.342, 0.209], [1.914, 4.911, 6.452], [7.322, 3.559, 4.745], [1.477, 2.418, 10.338], [9.592, 3.992, 10.505], [9.913, 4.96, 7.181], [8.563, 1.816, 9.314], [9.348, 7.953, 4.027], [7.255, 4.436, 7.461], [0.109, 6.309, 0.359], [10.218, 4.324, 4.714], [8.671, 8.088, 0.994], [0.752, 5.474, 2.574], [1.457, 2.677, 5.104], [10.115, 0.31, 1.07], [7.82, 2.782, 1.791], [5.108, 5.882, 8.656], [5.791, 0.565, 9.284], [2.285, 8.854, 7.335], [0.839, 2.865, 7.807], [0.555, 8.939, 9.829], [8.477, 5.471, 2.699], [0.365, 0.367, 8.385], [5.686, 1.764, 3.302], [2.117, 0.048, 1.611], [4.579, 9.779, 2.1], [8.627, 1.451, 3.762], [0.494, 7.212, 8.111], [3.906, 1.07, 6.386], [7.976, 6.26, 9.011], [1.636, 7.545, 4.922], [6.799, 5.951, 0.569], [5.618, 4.786, 2.998], [2.962, 1.456, 3.459]]}}, "structure_relaxed_by_dft": {"cubic_cell_side_angstrom": 10.53, "positions_angstrom": {"Al": [[3.078, 2.046, 5.095], [5.533, 6.957, 7.146], [8.197, 3.048, 0.131], [6.638, 5.107, 9.334], [4.14, 1.054, 9.774], [7.681, 8.035, 4.736], [3.398, 8.773, 8.748], [3.542, 5.802, 9.767], [3.018, 8.115, 5.885], [0.522, 9.073, 7.944], [4.754, 3.347, 0.03], [4.653, 2.545, 7.12], [5.666, 3.405, 4.147], [6.193, 9.02, 1.878], [7.647, 3.092, 6.411], [4.795, 7.613, 4.061], [6.149, 9.373, 9.327], [3.982, 5.283, 2.365], [6.815, 5.974, 2.333], [7.579, 7.434, 10.268], [8.101, 8.789, 7.305], [9.973, 1.816, 8.143], [1.209, 4.014, 3.745], [6.834, 1.888, 8.865], [1.086, 7.21, 9.793], [2.159, 3.252, 8.894], [8.38, 5.798, 7.341], [0.262, 3.54, 6.22], [0.478, 8.674, 4.129], [4.271, 0.969, 2.397], [7.313, 1.273, 2.578], [8.698, 9.843, 0.484], [2.035, 6.649, 3.324], [0.938, 5.578, 7.713], [3.397, 5.027, 5.491]], "Hf": [[0.839, 1.002, 2.819], [0.784, 4.311, 0.685], [8.983, 3.579, 3.337], [1.185, 0.334, 10.281], [5.333, 10.114, 6.229], [9.911, 6.99, 2.128], [9.185, 0.366, 5.405], [2.95, 8.672, 1.344]], "N": [[7.435, 7.165, 6.476], [3.939, 2.688, 8.827], [7.359, 9.759, 5.682], [7.309, 10.392, 1.535], [6.51, 7.65, 3.262], [4.271, 9.147, 4.961], [2.81, 4.917, 3.755], [3.798, 4.704, 0.677], [7.952, 9.113, 9.158], [0.379, 10.434, 4.44], [4.391, 3.43, 5.522], [5.115, 8.723, 7.872], [3.728, 7.137, 2.594], [3.113, 10.17, 9.843], [2.929, 7.503, 10.05], [9.236, 2.151, 6.489], [1.111, 8.124, 2.431], [6.509, 3.365, 9.932], [1.86, 5.045, 9.25], [4.292, 6.638, 5.772], [0.334, 2.982, 2.437]], "O": [[9.729, 9.253, 6.767], [4.421, 1.803, 0.841], [6.387, 1.974, 7.133], [5.958, 8.337, 0.216], [1.906, 4.903, 6.439], [7.318, 3.567, 4.753], [1.478, 2.409, 10.326], [9.59, 3.988, 10.484], [9.906, 4.957, 7.168], [8.559, 1.807, 9.307], [9.348, 7.951, 4.025], [7.256, 4.428, 7.474], [0.124, 6.302, 0.365], [10.213, 4.331, 4.711], [8.679, 8.084, 0.977], [0.747, 5.477, 2.578], [1.446, 2.673, 5.09], [10.109, 0.307, 1.064], [7.824, 2.783, 1.795], [5.109, 5.873, 8.649], [5.777, 0.56, 9.276], [2.287, 8.856, 7.336], [0.841, 2.867, 7.802], [0.579, 8.931, 9.826], [8.477, 5.469, 2.698], [0.379, 0.367, 8.378], [5.69, 1.766, 3.306], [2.112, 0.047, 1.616], [4.579, 9.777, 2.115], [8.629, 1.459, 3.778], [0.484, 7.21, 8.099], [3.887, 1.074, 6.395], [7.974, 6.269, 8.998], [1.646, 7.55, 4.914], [6.803, 5.947, 0.564], [5.613, 4.786, 2.993], [2.963, 1.463, 3.455]]}}, "run_times": ["melt and quench on the learned potential PET-MAD-S 1.6 (with VASP's single points, to correct its pressure), 6 runs (96 to 101 atoms): 5,353 to 6,834 s each on 4 vCPUs (AMD EPYC).", "r²SCAN+rVV10 relaxation in VASP, 6 runs (96 to 101 atoms): 257 to 430 s each on 16 vCPUs (AMD EPYC, Intel Xeon).", "r²SCAN response to a field in VASP, 4 runs (96 to 101 atoms): 538 to 1,057 s each on 16 vCPUs (AMD EPYC).", "r²SCAN+rVV10 force constants in VASP, 4 runs (96 to 101 atoms): 401 to 855 s each on 16 vCPUs (AMD EPYC, Intel Xeon).", "r²SCAN+rVV10 elastic constants in VASP, 6 runs (96 to 101 atoms): 590 to 1,355 s each on 16 vCPUs (AMD EPYC, Intel Xeon).", "HSE06 levels in VASP, 4 runs (96 to 101 atoms): 133 to 238 s each on 16 vCPUs (AMD EPYC).", "r²SCAN optical spectrum in VASP, 4 runs (96 to 101 atoms): 342 to 1,215 s each on 16 vCPUs (AMD EPYC)."]}